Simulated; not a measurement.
{"formula": "Ca2Rh5B4", "space_group": "Fmmm", "property": "surface energy and work function", "of": {"face": "(1 1 1)", "termination": "half a plane of Rh, with Ca at 0.63 Å beneath it as cut"}, "method": {"name": "r²SCAN on a slab", "program": "dft", "known_error": "In our r²SCAN tests, work functions were 0.2 eV too low on average and up to 0.7 (37 faces of 16 crystals), and five elements' mean surface energies within 21% of measurement; compounds' are untested."}, "notes": ["The surface stress is rough: in our test on one face of a metal, it went from 0.8 to 1.9 N/m with the mesh and the thickness.", "The cut leaves half of one plane on each side, and a face that ends in a whole plane can have very different values.", "The slab is bare and stoichiometric. A learned potential (PET-OMat) chose its cut and starting positions, from which r²SCAN relaxed it. A reconstruction may have been missed, and no other thickness was tried."], "values": {"surface_energy_J_per_m2": 1.93, "work_function_eV": 3.37, "tensile_surface_stress_averaged_over_directions_N_per_m": 1.2, "outer_atoms_move_out_from_slab_middle_A": {"Rh": -0.07}}, "structure": {"cell": {"a": 5.471, "b": 9.772, "c": 11.2}, "sites": [["Ca", "8i", 0, 0, 0.3574], ["Rh", "4a", 0, 0, 0], ["Rh", "8e", 0.25, 0.25, 0], ["Rh", "8f", 0.25, 0.25, 0.25], ["B", "16m", 0, 0.1612, 0.1303]], "relaxed_in": "r²SCAN", "starting_structure": "a measured one from the Crystallography Open Database", "slab": {"atoms": 66, "thickness_A": 13.2, "surface_cell": {"a": 6.23, "b": 11.2, "gamma": 102.4}}}, "ground_state": {"method": "r²SCAN", "program": "dft", "energy_above_hull_meV_per_atom": 4, "magnetic_order": "none"}, "notes_on_the_results": {"notes": ["The cut breaks 23.5 Ca–Rh (3.05 to 3.22 Å), 11.7 Ca–B (3.16 Å), 11.7 Rh–B (2.10 to 2.18 Å), 11.7 Rh–Rh (2.74 to 2.80 Å) and 5.9 Ca–Ca (3.19 to 3.64 Å) bonds per nm², besides 5.9 Ca–B (3.31 Å) contacts, for the two new faces together.", "Another cut of this face gives 1.95 J/m², as the mean of its two sides."]}, "run_times": {"this_property": ["The learned potential PET-OMat, first guess at the structure, which DFT may not use (11 atoms): 7 s on 4 vCPUs (AMD EPYC).", "The learned potential PET-OMat, screening and relaxations of candidate slabs, 3 runs (at most 112 atoms): from 67 s (1 face) to 5.4 min (13 faces) on 16 vCPUs (AMD EPYC), summing to 8.0 min.", "r²SCAN relaxation in a fixed cell, 6 runs (cell with vacuum): from 19 s (22 atoms, 49 k-points, 4 steps) to 2.3 min (66 atoms, 24 k-points, 5 steps) on 16 vCPUs (AMD EPYC), summing to 7.0 min.", "r²SCAN single point, 12 runs: from 20 s (11 atoms, 1,200 k-points) to 2.8 min (66 atoms, 45 k-points, cell with vacuum) on 16 vCPUs (AMD EPYC), summing to 12 min.", "Together these used 7.3 vCPU-hours.", "These runs were for 6 cuts of its faces together."]}}